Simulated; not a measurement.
{"step": "AlCpI* → AlI* + (Cp)*", "abbreviations": {"Cp": "cyclopentadienyl, C5H5"}, "face": "Ni₂Al₃(10-11)", "about": "Part of a network of reactions for the thermal atomic layer deposition of Ni2Al3 on itself. The slab was cut from the crystal at rev-vdW-DF2's lattice (a = 4.023, c = 4.895 Å), and is 8.5 Å thick, with its lowest 56% of atoms held and Al outermost. In rev-vdW-DF2 it had the lowest surface energy of 27 endings of 9 low-index faces that aren't polar, each in its smallest cell, at chemical potentials midway between those of the film's equilibria with its two neighbouring solids. In rev-vdW-DF2's tests of this slab with Cl, CO and an adatom, a finer k-mesh than the energies' moved an energy of adsorption by up to 0.01 eV (0.9%), a wider cell (where the site was the same) by 0.01 eV (0.9%), and more held layers by 0.04 eV (2.9%), where the percentages are of those energies' mean size.", "method": "Plane-wave PAW DFT in our DFT code. rev-vdW-DF2 made the structures and vibrations, from starts that learned potentials proposed, and r²SCAN+rVV10, optB88-vdW and RPBE are single points on those structures. optB88-vdW is close kin to rev-vdW-DF2, so their agreement shows little, and RPBE has no dispersion, so it binds large fragments too weakly. A star marks what is adsorbed. Each fragment is alone in its cell on a clean face, where a film that grows is crowded and rough. Energies are electronic, with no zero-point energy unless they say so. The slab is Al60Ni30, with its lowest 50 atoms held, in a cell of 1.21 nm² by 25 Å, with a dipole correction. Its k-mesh is 2×2 shifted for structures and 3×3 for energies, which are extrapolated from a Gaussian smearing of 0.2 eV. Each energy had a search for lower electronic states. rev-vdW-DF2's also tested for a magnet, and the other methods have spin only where it found one. Wavenumbers are with the slab held still, so by the reduced mass the stretch of a bond to one of its atoms is too low, by up to about half where that atom is much the lighter. Reactants and products are each at their lowest found, and apart, from runs that aren't among those timed here. Atoms count as bonded within 1.22 times the sum of their covalent radii plus 0.1 Å, and hollows of different stacking aren't told apart.", "search": "The learned potential PET-MAD began 32 scans, and refined the lowest, which it also tried at 24 other places. Another learned potential climbed from 32 copies of the lowest tops. A second search began from a low pose of AlCpI* that DFT had relaxed. DFT tried 4 of the lowest paths, and a lower one may exist. Moves between sites and conformers are taken to be faster than the step. One calculator jumped between all these structures, which is the likely cause of any warning on its trajectory's energy.", "known_errors": ["Against 15 barriers of small molecules on Ru, Rh, Ir and NiAl, derived from measurements (three are those of functionals that match molecular beams, one of them RPBE), the mean absolute error was 0.41 eV (46% of the mean size) in rev-vdW-DF2, 0.50 (55%) in r²SCAN+rVV10, 0.35 (39%) in optB88-vdW and 0.16 (18%) in RPBE. On average rev-vdW-DF2 put the 7 from the gas 0.56 eV (77%) too low, the 5 splittings on the surface 0.29 eV (31%) too low and the 3 recombinations 0.28 eV (22%) too high. In rev-vdW-DF2, 29 differences between them of over 0.2 eV (0.87 on average) were 58% off, and 86% had the right sign. So rev-vdW-DF2 missed our pass mark (0.2 eV and 25%, with differences under 50% off and 85% right in sign). RPBE met it. Trends between faces are barely tested. No measured case had a halogen, a precursor or a large ligand, or was on Mo or a silicide.", "In all 26 whole reactions that were checked against tabulated enthalpies (of metal halides, carbonyls and RuO₄), all four methods put the way from the gaseous precursor to the film too far uphill, by a mean 1.6 to 1.9 eV a molecule (47% to 57% of the mean size). Their spread doesn't show this error, and how it's shared among the steps is unknown.", "A random 162 steps were searched again on PET-MAD alone, about three times as hard and from another seed. In rev-vdW-DF2 its top was over 0.1 eV lower (about 14% of a typical barrier) in 24, and that much higher in 11. Only 10 of the lower ones were converged saddles that lead to the products, and those were at most 0.5 eV lower.", "As a test of the program alone, VASP made r²SCAN+rVV10 single points on the same structures for 1099 steps of smaller fragments without spin. Its barriers differed from our DFT code's by a mean 0.004 eV (0.6% of their mean size), and by at most 0.03."], "outcome": "On the lowest proposed path DFT found no saddle, and its start relaxed straight to the products. The top is no stationary point: DFT relaxed it with its reacting coordinates held where PET-MAD's path was highest, and with springs on any other bond within the adsorbate that was about to part.", "top_above_the_reactants_eV": {"r²SCAN+rVV10": 0.26, "optB88-vdW": 0.27, "RPBE": 0.16}, "reaction_energy_eV": {"rev-vdW-DF2": -0.55, "r²SCAN+rVV10": -0.53, "optB88-vdW": -0.57, "RPBE": -0.83, "range": "0.30 eV, 48% of their mean size (0.04 eV without RPBE)", "signs": "agree"}, "rates": {"about": "By transition-state theory, at kT/h over the highest in free energy of the top and the two sides, with no tunnelling, diffusion or count of equivalent paths. Where two fragments meet, a constant is per site, and is to be multiplied by both coverages. The adsorbate's atoms vibrate harmonically on a rigid slab, with imaginary modes and those under 50 cm⁻¹ raised to that, which understates the entropy of what is loosely bound.", "°C": [200, 300, 400], "forward": {"rev-vdW-DF2_zero_point_change_to_the_top_eV": 0.03, "rev-vdW-DF2_prefactor_over_the_top_at_300_°C_per_s": "9.0e+12", "log10_rate_constant_per_s": {"rev-vdW-DF2": [9.6, 10.2, 10.7], "r²SCAN+rVV10": [9.8, 10.3, 10.8], "optB88-vdW": [9.7, 10.3, 10.7], "RPBE": [10.9, 11.3, 11.5], "range": [1.3, 1.1, 0.8], "range_without_RPBE": [0.2, 0.1, 0.1]}}, "backward": {"rev-vdW-DF2_zero_point_change_to_the_top_eV": 0.02, "rev-vdW-DF2_prefactor_over_the_top_at_300_°C_per_s": "1.9e+13", "log10_rate_constant_per_s": {"rev-vdW-DF2": [4.2, 5.8, 7.0], "r²SCAN+rVV10": [4.5, 6.1, 7.2], "optB88-vdW": [4.1, 5.7, 6.9], "RPBE": [2.4, 4.4, 5.7], "range": [2.1, 1.7, 1.5], "range_without_RPBE": [0.4, 0.4, 0.3]}}}, "in_rev-vdW-DF2": {"apart": {"AlCpI*": "Al to 4 Al; C to 1 Al (×2); I to 1 Al", "AlI*": "Al to 4 Al", "(Cp)*": "C to 1 Al (×3)"}, "along_the_path": {"top": {"eV_against_the_top_on_the_structures_mesh": 0.0, "parting_Al1–C8_Å": 2.93, "bonded": "Al to 4 Al; C to 1 Al (×2)"}, "after": {"eV_against_the_top_on_the_structures_mesh": -0.05, "parting_Al1–C8_Å": 3.25, "bonded": "Al to 4 Al; C to 1 Al (×2); I to 1 Al"}}, "at_the_top": {"bonds_to_the_slab_Å": {"Al1–Al(s)": [2.52, 2.65, 2.66, 2.67], "C2–Al(s)": [2.25], "C4–Al(s)": [2.32]}, "own_bonds_Å": {"C2–C4": 1.47, "C4–C6": 1.42, "C6–C8": 1.41, "C2–C10": 1.43, "C8–C10": 1.4, "Al1–I12": 2.59}, "bader_charge_e": -1.21, "bader_charges_e": {"Al1": 0.25, "C2": -0.41, "C4": -0.37, "C6": -0.05, "C8": -0.09, "C10": -0.05, "I12": -0.7}, "work_function_eV": {"clean": 3.87, "with_it": 4.06}, "largest_move_of_a_slab_atom_Å": 0.3, "wavenumbers_cm-1": "6i 22 56 79 84 92 127 159 198 209 239 366 570 582 673 714 762 803 819 838 899 951 998 1047 1050 1095 1221 1294 1350 1400 1430 3033 3062 3093 3115 3122", "structure_Å": "Al1 0.00 0.00 1.78; C2 -4.47 -0.24 2.30; H3 -5.50 0.13 2.36; C4 -4.15 -1.68 2.34; H5 -4.93 -2.45 2.39; C6 -2.91 -1.81 3.00; H7 -2.40 -2.75 3.20; C8 -2.42 -0.53 3.34; H9 -1.51 -0.32 3.89; C10 -3.38 0.42 2.96; H11 -3.31 1.50 3.11; I12 0.92 1.70 3.50; Al(s) 1.81 -0.98 0.08; Al(s) -1.61 1.07 -0.03; Al(s) 1.06 1.64 -0.03; Al(s) -0.89 -1.66 0.11; Al(s) -4.30 0.45 0.16; Al(s) -3.75 -2.40 0.17"}}, "run_times": ["a search for a fragment's poses with the learned potential PET-MAD (102 atoms): 1,612 s on 16 vCPUs (Intel Xeon).", "a search for a step's saddles with the learned potential PET-MAD, 2 runs (102 atoms): 1,505 to 1,836 s each on 16 vCPUs (AMD EPYC, Intel Xeon).", "rev-vdW-DF2 search for a saddle and its ends in our DFT code, with the learned potential PET-MAD choosing the steps, 3 runs (102 atoms): 299 to 2,787 s each on 16 vCPUs (AMD EPYC, Intel Xeon).", "rev-vdW-DF2 relaxation of a slab in our DFT code (90 atoms): 31 s on 16 vCPUs (AMD EPYC).", "rev-vdW-DF2 single point on a slab in our DFT code, with a search for lower electronic states, 3 runs (90 to 102 atoms): 43 to 650 s each on 16 vCPUs (Intel Xeon).", "r²SCAN+rVV10 single point on a slab in our DFT code, with a search for lower electronic states, 2 runs (90 to 102 atoms): 135 to 205 s each on 16 vCPUs (AMD EPYC, Intel Xeon).", "optB88-vdW single point on a slab in our DFT code, with a search for lower electronic states, 2 runs (90 to 102 atoms): 32 to 170 s each on 16 vCPUs (AMD EPYC, Intel Xeon).", "RPBE single point on a slab in our DFT code, with a search for lower electronic states, 2 runs (90 to 102 atoms): 33 to 42 s each on 16 vCPUs (AMD EPYC).", "searches for saddles and their ends with a learned potential, and not DFT (102 atoms): 32 s on one shared H100.", "rev-vdW-DF2 force constants of an adsorbate by finite differences in our DFT code, 2 runs (102 atoms): 976 to 1,246 s each on 16 vCPUs (Intel Xeon)."]}